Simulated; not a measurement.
{"formula": "KCaPu2Br8", "space_group": "P2/m", "property": "orbital make-up of the electronic states", "method": {"name": "r²SCAN+U (U = 1 eV on Pu), with Löwdin's projections of the states", "program": "dft", "known_error": "We haven't tested it with a U on an f shell, and without a U another choice of orbitals often changes a share by 10 to 60% of itself, and typically moves a centre by 0.1 eV, or by 0.3 for an early metal's d and 0.7 for a metal's p."}, "notes": ["The DFT code projects the states on free atoms' orbitals, made orthogonal by Löwdin's method, and our own script averages over energy, so counts and shares are approximate.", "A shell's centre is the mean energy of the middle 80% of its filled states, over all its element's atoms, and its marks are the means around their 10% and 90% points. Its count includes its share of the bonds, so a formally empty shell has one too.", "Energies are from the Fermi level, and states are counted down to −12 eV, or −17 for K 3p, Pu 6d and Br 4p. A shell may have gaps between its marks, so its centre is a mean and needn't be a level. Weight in a distant band can pull a mark far out, and the centre too.", "The U lowers the filled states of the shell that it acts on and raises the empty ones, so these figures depend on its size.", "In reality the 5f states of Pu are much changed by spin–orbit coupling and by correlation, which are left out, so their figures are only a rough guide.", "Densities of states are of both spins, and are converged to about 5%, except beside narrow peaks and in dips. Those at the Fermi level are averaged over about 0.1 eV, so beside a steep edge they take in its tail.", "The empty d shell of K isn't projected on, though those of Ca, Sr and Ba are. So the other atoms' figures take in part of that weight, and can read up to about a fifth higher than they would beside one of those three.", "The rest of the states lies in shells that aren't named, such as most elements' outer s, or in no orbital, as between the atoms. Most metals' empty p shells aren't projected on, so their neighbours' counts and shares take in part of that weight.", "The empty d shell of Ca is projected on for the shares, and not for the counts.", "The d shells of Ca and Pu are wide enough to take in part of the neighbours' states, so their weight in the filled states and at the Fermi level can be too high.", "These states are calculated without spin–orbit coupling, which would split Br 4p.", "The remaining notes are on the crystal's structure and ground state.", "In our tests, r²SCAN+U put plutonium's dihalides, Pu₂Cl₅ and Pu₂Br₅ 40 to 110 meV per atom below mixtures of the metal and the trihalide. That is doubtful, since a study of the phase diagram of Pu and PuCl₃ found no lower chloride (Los Alamos report LADC-5728).", "The ground state's moments on plutonium are the spins alone, without the orbital moments that spin–orbit coupling brings. The real moments on plutonium, and their order, may be quite different, and in many such metals they vanish.", "r²SCAN+U can choose the wrong magnetic order, or give one to a crystal that really has none."], "caution": "The crystal's structure or ground state is in some doubt; see the notes after the results.", "structure": {"cell": {"a": 6.798, "b": 9.12, "c": 7.095, "beta": 91.32}, "sites": [["K", "1a", 0, 0, 0], ["Ca", "1b", 0, 0.5, 0], ["Pu", "2l", 0.5, 0.2523, 0.5], ["Br", "2m", 0.2676, 0, 0.6345], ["Br", "2n", 0.2589, 0.5, 0.6606], ["Br", "4o", 0.2459, 0.2739, 0.1609]], "relaxed_in": "r²SCAN+U (U = 1 eV on Pu)", "starting_structure": "a calculated one from the Alexandria database"}, "values": {"filled_shells": {"K 3p": {"electrons_per_atom": 6.0, "centre_eV": -14.75, "lower_mark_eV": -14.8, "upper_mark_eV": -14.7}, "Pu 6d": {"electrons_per_atom": 1.5, "centre_eV": null, "lower_mark_eV": null, "upper_mark_eV": -4.1}, "Pu 5f": {"electrons_per_atom": 5.6, "centre_eV": -1.42, "lower_mark_eV": -2.4, "upper_mark_eV": -0.6}, "Br 4p": {"electrons_per_atom": 5.5, "centre_eV": -4.34, "lower_mark_eV": -5.3, "upper_mark_eV": -3.6}}, "states_at_the_fermi_level_per_eV_per_atom": 0.46, "mean_states_per_eV_per_atom_in_ranges_from_the_fermi_level": {"−1.5 to 0 eV": 0.33, "−0.3 to 0 eV": 0.28, "0 to 0.3 eV": 0.28, "0 to 1.5 eV": 0.19}, "shares_at_the_fermi_level_percent": {"Pu 5f": 95, "Br 4p": 3, "the rest": 1}, "states_at_the_fermi_level_per_eV_per_atom_of_its_element": {"Ca 3d": 0.011, "Pu 6d": 0.013, "Pu 5f": 2.65, "Br 4p": 0.023}}, "ground_state": {"method": "r²SCAN+U", "program": "dft", "energy_above_hull_meV_per_atom": 26, "magnetic_order": "ferromagnetic", "kind_of_order_is_decided_in_this_method": false}, "notes_on_the_results": {"notes": ["Part of Pu 6d lies far down, among the s bands, which pull its lower mark down to −16.5 eV, and can pull its centre too, which comes out at −6.89 eV, so neither is given as a value.", "Within 1.5 eV of the Fermi level the density of states, per eV and atom and averaged over about 0.1 eV, is highest (1.60) at −1.10 eV. It stays above half of that from −1.18 to −0.98 eV. Unaveraged, it is under 0.002, as in a gap or a very light band, from about −0.97 to −0.18 eV.", "The remaining notes are on the crystal's structure and ground state.", "The magnetic order is undecided, since the lowest states are too close to rank with confidence.", "The electrons with a U may settle in several states, and this is the lowest that a search found in this cell.", "The ground state's Fermi level lies about 0.1 eV above a gap of about 0.9 eV, with 1 electron between them for every 12 atoms, and about 0.2 eV below a gap of about 0.7 eV, with 1 hole between them for every 12 atoms.", "The crystal comes out as a metal with its U, which suits insulators: a U favours moments, and an order of charges or orbitals that would open a gap can be missed."]}, "run_times": {"this_property": ["r²SCAN+U single point with density of states, 2 runs (12 atoms, 120 k-points, 800-point k-mesh for the density of states, spin-polarised): 3.3 to 3.5 min each on 16 vCPUs (Intel Xeon).", "Of these, the runs added for the analysis of the shells (methods run: r²SCAN+U) used 53 vCPU-minutes.", "Of these, the runs added for the analysis of the Fermi level (methods run: r²SCAN+U) used 55 vCPU-minutes.", "A calculation may also rest on runs that weren't added for it."]}}